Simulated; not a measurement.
{"formula": "Rb2ZnF4", "space_group": "I4/mmm", "property": "Bader charges", "method": {"name": "r²SCAN, with Bader's analysis of the density", "program": "our DFT code", "known_error": "In our tests on over 100 crystals, our DFT code's and VASP's mean charges of an element differed by 0.01 e in the median, and by about 0.3 e at most, in perchlorates, where our DFT code's match a calculation with all the electrons."}, "notes": ["A Bader charge is not an oxidation state: in a salt it's usually smaller, and in an alloy it also counts how the atoms share the space.", "Our own script averages the atoms' charges, and gives any maximum of the density on a bond between two like atoms of a non-metal or metalloid to those atoms.", "The remaining notes are on the crystal's structure and ground state.", "The gap of a halide in r²SCAN is typically 25 to 35% too narrow, by our tests."], "values": {"mean_charges_e": {"Rb": 0.9, "Zn": 1.5, "F": -0.82}, "mean_basin_volumes_Å3": {"Rb": 24.6, "Zn": 8.5, "F": 14.6}}, "structure": {"cell": {"a": 4.131, "c": 13.675}, "sites": [["Rb", "4e", 0, 0, 0.3538], ["Zn", "2a", 0, 0, 0], ["F", "4c", 0, 0.5, 0], ["F", "4e", 0, 0, 0.147]], "relaxed_in": "r²SCAN", "starting_structure": "a calculated one from the Materials Project"}, "ground_state": {"method": "r²SCAN", "program": "our DFT code", "energy_above_hull_meV_per_atom": 0, "magnetic_order": "none"}, "run_times": {"this_property": ["Our DFT code, r²SCAN single point with Bader charges (7 atoms, 400 k-points): 7 s on 4 vCPUs (Intel Xeon)."]}}